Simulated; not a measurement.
{"formula": "HgSe", "space_group": "Fm-3m", "property": "pair of antisites", "of": {"defect": "Hg and Se on each other's sites", "charge": 0}, "method": {"name": "r²SCAN supercell, relaxed in a fixed cell", "program": "dft", "known_error": "It wasn't checked against measurement; in our tests larger cells changed it by up to 0.52 eV, and may change it by more where the two atoms aren't neighbours or leave their sites."}, "notes": ["The values leave out spin–orbit coupling.", "The remaining notes are on the crystal's structure and ground state.", "A real form can lie above another if it is made at high pressure or temperature. DFT can also misrank two forms, as r²SCAN puts rutile above anatase, and hcp Co above bcc."], "caution": "The crystal's structure or ground state is in some doubt; see the notes after the results.", "values": {"energy_to_exchange_two_nearby_atoms_eV": null}, "structure": {"cell": {"a": 5.738}, "sites": [["Hg", "4a", 0, 0, 0], ["Se", "4b", 0.5, 0.5, 0.5]], "relaxed_in": "r²SCAN", "starting_structure": "a calculated one from the Materials Project"}, "ground_state": {"method": "r²SCAN", "program": "dft", "energy_above_hull_meV_per_atom": 144, "magnetic_order": "none"}, "notes_on_the_results": {"notes": ["Its energy isn't settled. The crystal itself has a lower form, into which the defect lets it relax. With both atoms back on their own sites, the supercell of 54 atoms relaxes to 8 meV per atom under the crystal, or 0.44 eV in all. There Se has moved furthest, by 0.33 Å, and to within 0.1 Å the space group is I4/mmm. In a metal, so small a gain may come from the sampling of k-points. In a supercell of 54 atoms that repeats every 12.2 Å, the calculation gave 0.13 eV for the exchange of Hg–Se (2.87 Å). The swap is set against the supercell relaxed without it, which lies 0.44 eV under the undistorted crystal. A lone swap's energy in this crystal may be very different, so nothing here counts as a value. A learned potential (PET-OMat) finds the crystal itself ready to distort, as DFT does, so DFT started from the undistorted crystal. Other minima weren't looked for, and one may be lower.", "The remaining notes are on the crystal's structure and ground state.", "The crystal lies 144 meV per atom above another structure of this formula, one from the Materials Project in space group P3_221.", "Another structure of this formula, a measured one (COD 9000047) in space group F-43m, lies 139 meV per atom below the crystal."]}, "run_times": {"this_property": ["The learned potential PET-OMat, relaxations of a supercell with an antisite pair (54 atoms, 1 defect position): 36 s on 16 vCPUs (AMD EPYC).", "r²SCAN relaxation in a fixed cell, 2 runs (54 atoms, 16 k-points): 77 s (7 steps) and 82 s (9 steps) on 16 vCPUs (AMD EPYC).", "r²SCAN single point, 2 runs (2 atoms): 3 s (432 k-points) and 6 s (15×15×15 k-mesh) on 4 vCPUs (Intel Xeon 6975P-C).", "r²SCAN single point, 2 runs (54 atoms, 5×5×5 k-mesh): 1.8 to 2.1 min each on 16 vCPUs (AMD EPYC).", "Together these used 1.9 vCPU-hours.", "Its runs, timed or not, include those on the perfect crystal."]}}